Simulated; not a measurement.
{"material": "an amorphous solid of 98.0% SnO₂, 2.0% Sb₂O₅ by moles", "nominal_atomic_percent": {"O": 66.89, "Sb": 1.32, "Sn": 31.79}, "how_its_cells_were_made": "The learned potential PET-MAD-S 1.6 cooled 6 melts of about 100 atoms (starting temperature 3300 to 3600 K) at 72 to 80 K/ps, with its pressure corrected to DFT's, to 45% of their starting temperature, and then to 300 K in a few ps. VASP, in r²SCAN+rVV10 without spin, then relaxed each glass's atoms and volume at 0 K. Springs kept the hot anions from pairing. So fast a quench leaves more disorder than a real glass has, and the composition may really crystallise or unmix.", "cell": "Number 3 of 6. One cell's values scatter about the glass's.", "atoms_in_the_cell": {"O": 67, "Sb": 2, "Sn": 31}, "structure": {"method": "A learned potential's quench, last relaxed in r²SCAN+rVV10 by our DFT code.", "cubic_cell_side_angstrom": 10.724, "positions_angstrom": {"O": [[4.21, 9.62, 6.45], [3.48, 5.6, 2.54], [4.41, 3.35, 9.31], [5.34, 1.65, 6.34], [2.41, 2.07, 5.3], [6.29, 10.18, 8.0], [7.1, 4.09, 10.43], [8.0, 4.16, 4.41], [6.9, 3.67, 2.27], [6.99, 9.36, 1.48], [4.59, 0.69, 3.96], [5.88, 8.81, 9.84], [9.17, 5.35, 1.81], [3.31, 7.45, 4.35], [7.74, 1.51, 0.72], [8.68, 4.61, 8.22], [2.11, 9.47, 2.11], [2.97, 3.73, 7.35], [6.84, 7.5, 7.58], [0.17, 5.66, 10.0], [5.9, 6.08, 4.67], [3.15, 9.51, 10.29], [9.59, 8.46, 1.5], [8.38, 6.12, 6.1], [1.99, 4.97, 4.69], [2.34, 10.28, 4.86], [6.16, 4.72, 7.45], [9.07, 8.47, 5.52], [8.17, 7.11, 10.08], [7.12, 1.45, 3.84], [3.67, 7.24, 0.72], [8.53, 10.13, 3.27], [3.79, 6.2, 6.51], [7.7, 7.34, 3.57], [0.68, 8.26, 10.22], [2.76, 5.52, 9.73], [4.64, 9.01, 2.26], [9.0, 10.05, 9.97], [3.26, 0.68, 7.76], [8.62, 10.52, 7.13], [0.73, 2.68, 7.87], [6.19, 6.18, 1.51], [1.01, 8.11, 6.4], [4.78, 3.65, 4.4], [10.49, 0.88, 4.66], [5.28, 6.14, 9.51], [10.56, 3.62, 4.73], [2.04, 3.13, 10.44], [9.75, 2.71, 2.39], [0.4, 5.21, 7.13], [1.16, 0.79, 10.04], [10.35, 6.53, 4.31], [4.43, 0.87, 10.12], [10.62, 0.37, 1.74], [3.29, 8.15, 8.22], [10.01, 3.0, 10.46], [6.33, 9.34, 5.02], [0.33, 9.18, 4.08], [7.06, 2.07, 8.76], [1.39, 3.87, 1.91], [2.29, 1.25, 2.16], [9.7, 8.27, 8.06], [0.75, 10.57, 7.47], [8.39, 2.37, 6.23], [4.54, 3.13, 1.23], [5.46, 0.8, 1.75], [0.97, 6.65, 1.95]], "Sb": [[3.74, 0.73, 5.73], [1.18, 0.02, 3.34]], "Sn": [[8.98, 2.3, 4.21], [2.67, 2.22, 8.81], [7.17, 5.49, 3.07], [7.79, 8.9, 8.67], [9.97, 6.85, 0.46], [5.71, 7.9, 0.84], [2.95, 8.1, 6.21], [4.44, 9.89, 8.71], [7.06, 1.05, 7.11], [7.74, 4.26, 6.39], [2.49, 7.52, 9.9], [10.52, 4.15, 8.84], [7.13, 5.66, 9.11], [0.73, 2.1, 0.92], [5.43, 2.43, 3.04], [8.47, 3.41, 1.0], [3.12, 4.49, 0.84], [8.67, 10.45, 1.23], [3.69, 10.63, 1.19], [5.88, 2.34, 10.31], [0.16, 9.95, 9.22], [9.45, 8.23, 3.48], [7.02, 7.6, 5.57], [1.39, 3.6, 6.07], [2.75, 7.59, 2.47], [6.33, 10.23, 3.27], [10.27, 10.02, 6.04], [0.43, 5.02, 3.27], [10.2, 6.87, 6.46], [4.23, 5.06, 8.19], [3.96, 5.42, 4.56]]}}, "density": {"method": "The volume that VASP's r²SCAN+rVV10 gave after the learned potential's quench.", "known_error": "It was 4% from the measured density (root mean square) in 45 oxide glasses and dense films.", "g_per_cm3": 6.73}, "thermal_conductivity": {"method": "Calculated by the harmonic theory of Allen and Feldman, in r²SCAN+rVV10 without spin, by our plane-wave PAW DFT code. That relaxed the cell's atoms again at its volume, to 0.003 eV/Å, and found its force constants by perturbation theory, at 500 eV and Γ. They were interpolated to 4×4×4 wavevectors, with the long-ranged forces of the Born charges. A mode's diffusivity sums its couplings to the others by the heat flux, and we gave that sum's delta function a Gaussian's standard deviation of 1.1 meV, which is four spacings of the lower half of the modes. The modes have Bose–Einstein statistics, and the structure is frozen at every temperature. Anharmonicity, the long free paths of sound waves, any electrons' heat and a film's interfaces are left out.", "known_error": "It usually reads low, and it failed its check on films. For about 55 bulk oxide glasses at room temperature, it gave a median 0.8 of the measured value, and 0.65 to 1.1 for eight in ten. About a quarter of those were measured as diffusivities, which we multiplied by our own heat capacities. For 19 oxide and nitride films the median was 0.8 too, but that range was 0.5 to 1.6, and it predicted the changes between one laboratory's films no better than assuming none. In–Zn and In–Ga–Zn oxides read 0.45 to 0.75, and no oxide of Hf or Zr could be checked. Other temperatures are nearly unchecked, and the cold values can be much lower still, as Si₃N₄'s was at 100 K.", "at_300_k_w_per_m_k": 0.879, "along_x_y_and_z_at_300_k_w_per_m_k": [0.848, 0.873, 0.917], "by_temperature_w_per_m_k": {"100 K": 0.475, "150 K": 0.638, "200 K": 0.749, "250 K": 0.826, "300 K": 0.879, "400 K": 0.944, "500 K": 0.98, "600 K": 1.0}}, "dielectric_response": {"method": "Perturbation theory in r²SCAN+rVV10 by our DFT code, on a shifted 2×2×2 mesh, with the ions' part from the harmonic modes at Γ. One soft mode can dominate that part in a cell.", "known_error": "These weren't themselves checked against measurements. In 356 oxide cells both constants were a median 2% above those of a method in VASP, whose static constant erred by about 25% against measured oxides. That one was 1.6 to 1.8 times too high for five of nine films with much La or Zr, and only 0.4 to 0.6 of the four highest measured constants, those of Nb₂O₅, SrTa₂O₆, LaLuO₃ and a bismuth borate.", "electronic_dielectric_constant": 4.6, "static_dielectric_constant": 19.1, "mean_born_charges_e": {"O": -2.11, "Sb": 4.93, "Sn": 4.23}}, "run_times": ["r²SCAN+rVV10 relaxation, perturbation theory with a field and Allen–Feldman sums in our DFT code (100 atoms): 830 s on 16 vCPUs (Intel Xeon)."]}